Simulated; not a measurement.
{"formula": "LuFe6Ga6", "space_group": "Immm", "property": "orbital make-up of the electronic states", "method": {"name": "r²SCAN, with Löwdin's projections of the states", "program": "our DFT code", "known_error": "In our tests on 61 crystals, our DFT code and VASP agreed within 0.05 eV on a centre and 1 point on a share nine times in ten, but another choice of orbitals often changes a share by 10 to 60% of itself, and typically moves a centre by 0.1 eV, or by 0.3 for an early metal's d and 0.7 for a metal's p."}, "notes": ["Our DFT code projects the states on free atoms' orbitals, made orthogonal by Löwdin's method, and our own script averages over energy, so counts and shares are approximate.", "A shell's centre is the mean energy of the middle 80% of its filled states, over all its element's atoms, and its marks are the means around their 10% and 90% points. Its count includes its share of the bonds, so a formally empty shell has one too.", "Energies are from the Fermi level, and states are counted down to −12 eV, or −17 for Lu 5d, Ga 4s and Ga 4p. A shell may have gaps between its marks, so its centre is a mean and needn't be a level. Weight in a distant band can pull a mark far out, and the centre too.", "Densities of states are of both spins, and are converged to about 5%, except beside narrow peaks and in dips. Those at the Fermi level are averaged over about 0.1 eV, so beside a steep edge they take in its tail.", "The rest of the states lies in shells that aren't named, such as most elements' outer s, or in no orbital, as between the atoms. Most metals' empty p shells aren't projected on, so their neighbours' counts and shares take in part of that weight.", "The d shell of Lu is wide enough to take in part of the neighbours' states, so its weight in the filled states and at the Fermi level can be too high.", "r²SCAN puts Lu's filled 4f levels too high, so their centre is too shallow.", "These states are calculated without spin–orbit coupling, which would split Lu 4f.", "The remaining notes are on the crystal's structure and ground state.", "r²SCAN can give a metal moments that are too large, or that the real one lacks, and can choose the wrong order."], "structure": {"cell": {"a": 4.993, "b": 8.493, "c": 8.592}, "sites": [["Lu", "2a", 0, 0, 0], ["Fe", "4h", 0, 0.2579, 0.5], ["Fe", "8k", 0.25, 0.25, 0.25], ["Ga", "4g", 0, 0.3322, 0], ["Ga", "4i", 0, 0, 0.3441], ["Ga", "4j", 0.5, 0, 0.1838]], "relaxed_in": "r²SCAN", "starting_structure": "a calculated one from the Materials Project"}, "values": {"filled_shells": {"Lu 5d": {"electrons_per_atom": 2.5, "centre_eV": -2.96, "lower_mark_eV": -7.3, "upper_mark_eV": -0.5}, "Lu 4f": {"electrons_per_atom": 14.0, "centre_eV": -4.71, "lower_mark_eV": -4.8, "upper_mark_eV": -4.6}, "Fe 3d": {"electrons_per_atom": 6.8, "centre_eV": -2.49, "lower_mark_eV": -4.4, "upper_mark_eV": -0.8}, "Ga 4s": {"electrons_per_atom": 1.2, "centre_eV": -6.71, "lower_mark_eV": -9.9, "upper_mark_eV": -2.4}, "Ga 4p": {"electrons_per_atom": 2.3, "centre_eV": -3.58, "lower_mark_eV": -8.1, "upper_mark_eV": -0.8}}, "states_at_the_fermi_level_per_eV_per_atom": 0.39, "mean_states_per_eV_per_atom_in_ranges_from_the_fermi_level": {"−1.5 to 0 eV": 0.72, "−0.3 to 0 eV": 0.43, "0 to 0.3 eV": 0.47, "0 to 1.5 eV": 0.51}, "shares_at_the_fermi_level_percent": {"Fe 3d": 56, "Ga 4p": 30, "Lu 5d": 7, "Ga 4s": 3, "the rest": 4}, "states_at_the_fermi_level_per_eV_per_atom_of_its_element": {"Lu 5d": 0.36, "Lu 4f": 0.002, "Fe 3d": 0.48, "Ga 4s": 0.024, "Ga 4p": 0.26}}, "ground_state": {"method": "r²SCAN", "program": "our DFT code", "energy_above_hull_meV_per_atom": 0, "magnetic_order": "ferromagnetic"}, "notes_on_the_results": {"notes": ["Within 1.5 eV of the Fermi level the density of states, per eV and atom and averaged over about 0.1 eV, is highest (1.11) at the lower end of that range. Within 1.5 eV of the Fermi level it is lowest (0.39) at −0.05 eV."]}, "run_times": {"this_property": ["Our DFT code, r²SCAN single point with density of states (13 atoms, 8×8×8 k-mesh, 15×15×15 k-mesh for the density of states, spin-polarised): 2.2 min on 16 vCPUs (AMD EPYC)."]}}